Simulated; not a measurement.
{"material": "CuZn(110) on ZrO₂(110) (polar orthorhombic hafnia structure)", "family": "metal films on oxides and halides", "design": {"metal": "CuZn(110)", "substrate": "o-ZrO2(110)"}, "interface": "CuZn(110) on ZrO₂(110) (polar orthorhombic hafnia structure)", "metal_structure": "caesium chloride", "model": "A clean film on a clean face, at 0 K. It is strained to a common cell with at least six of its atoms to a layer, and never to a smaller one or a multiple of that, even where the two lattices match, so it usually meets the face at many different sites. The work of adhesion is the work to part them, or twice the metal's surface energy if that is less. The contact angle follows from it by the Young–Dupré equation.", "method": "r²SCAN+rVV10 with PAW at 450 eV, in the DFT code. The learned potential PET-MAD searched for the face's reconstruction and the film's placing, and DFT relaxed the lowest that it found, with the ceramic's lower half held and the film's outer layers rigid. There is no dipole correction. Each material's crystal and surface energy, and an insulator's band edges, were calculated once beforehand, and aren't among this design's timed runs.", "check_against_measurements": {"summary": "The work of adhesion was compared with published wetting, mostly read at second hand (Harding 1970, Ogino 1973, Li 1992, Gladkikh 2015, and others). Nearly all is of liquid drops, whose works were divided by 0.78, the median ratio of the liquids' measured tensions to the calculated surface energies. On 46 pairs, changes were 0.73 J/m² off, against 0.84 for predicting none, but changes of substrate alone were no better than predicting none, and Fe, Co and Ni on silica came out about 1 J/m² too low. So the least change is supported only for a change of metal. A single contact angle, fitted to all pairs, does better, at 0.60. Pairs that reacted in the laboratory were left out, though some are allowed here, such as Ti on MgO. The angle was not scored, and the height and the barrier are unchecked. Three pairs that were found later, on Y₂O₃ and BaTiO₃, were missed by 0.4 to 0.6 J/m², and leave those figures nearly as they are. Only 16 of the listed crystals were compared, so the rest are unchecked, as are films of Sb, Bi and compounds.", "properties": {"work of adhesion": {"bar": "missed, with an error in a change of 0.73 J/m² where at most 0.45 was allowed, and 73% of signs right where 80% were needed", "least_change_taken_as_resolved": "0.8 J/m²"}}, "failed": {"a work of adhesion's change between two substrates": "an error in a change of 0.68 J/m², against a bar of 0.45 and 0.60 for predicting no change"}}, "warnings": ["The film is perfectly ordered, and none of its elements is let gather at a face. Its contact angle is only formal."], "work_of_adhesion_J_per_m2": 1.27, "work_to_part_J_per_m2": 1.27, "work_to_part_before_sides_relax_J_per_m2": 1.69, "work_to_part_by_PET_MAD_J_per_m2": 1.02, "given_back_as_sides_relax_J_per_m2": {"film": 0.14, "ceramic": 0.27}, "contact_angle_degrees": 102, "metal_surface_energy_J_per_m2": 1.61, "ceramic_surface_energy_mean_of_both_faces_J_per_m2": 1.87, "first_layer_above_highest_ceramic_atom_angstrom": 2.15, "first_layer_to_nearest_ceramic_atom": {"Cu–O": {"least_angstrom": 2.02, "mean_angstrom": 2.83, "film_atoms": 3, "film_atoms_near_the_least": 1, "near_means_within_angstrom": 0.35}, "Cu–Zr": {"least_angstrom": 2.88, "mean_angstrom": 3.05, "film_atoms": 3, "film_atoms_near_the_least": 3, "near_means_within_angstrom": 0.35}, "Zn–O": {"least_angstrom": 1.98, "mean_angstrom": 2.49, "film_atoms": 3, "film_atoms_near_the_least": 2, "near_means_within_angstrom": 0.35}, "Zn–Zr": {"least_angstrom": 2.99, "mean_angstrom": 3.21, "film_atoms": 3, "film_atoms_near_the_least": 2, "near_means_within_angstrom": 0.35}}, "in_the_top_angstrom_of_a_cell_of_the_bare_face": "4 O and 2 Zr", "area_angstrom2": 37.2, "film_principal_strains": [0.0265, 0.01], "angle_as_laid_between_film_shortest_in_plane_bond_and_face_shortest_repeat_degrees": 0.0, "k_mesh": [5, 4, 1], "electron_barrier_with_HSE06_edges_eV": 1.98, "ceramic_HSE06_gap_on_its_mesh_eV": 5.52, "barrier_range_over_the_middle_atoms_eV": 0.29, "barrier_definition": "The bulk's HSE06 conduction edge, lined up on the electrostatic potential at the slab's middle atoms, less the slab's r²SCAN+rVV10 Fermi level. The range is the span of those atoms' line-ups. That span is between single sites of a thin, relaxed slab, and isn't the mean's error. In 173 test designs the innermost atoms alone moved the mean by at most about 0.25 eV.", "bulk_HSE06_and_r2SCAN_edges_seconds_on_16_CPUs": 137, "crystals": ["ZrO₂ is indexed in Pca21, with a = 5.271 Å, b = 5.061 Å, c = 5.084 Å, as DFT relaxed it. It started from the Materials Project's entry mp-556605, which PET-MAD relaxed first.", "CuZn is indexed in Pm-3m, with a = 2.906 Å, as DFT relaxed it. It started from the Crystallography Open Database's entry 9008814, which PET-MAD relaxed first."], "structure_relaxed_by_PET_MAD": {"cell_angstrom": [[0.0, 5.084, 0.0], [-7.308, 0.0, 0.0], [0.0, 0.0, 28.775]], "elements": ["O", "O", "O", "Zr", "Zr", "O", "O", "Zr", "Zr", "O", "O", "O", "O", "O", "O", "Zr", "Zr", "O", "O", "Zr", "Zr", "O", "O", "O", "O", "O", "O", "Zr", "Zr", "O", "O", "Zr", "Zr", "O", "O", "O", "Zn", "Zn", "Zn", "Cu", "Cu", "Cu", "Zn", "Zn", "Zn", "Cu", "Cu", "Cu", "Zn", "Zn", "Zn", "Cu", "Cu", "Cu", "Zn", "Zn", "Zn", "Cu", "Cu", "Cu"], "positions_angstrom": [[-2.486, 1.207, 5.5], [-6.895, 3.432, 5.522], [-2.376, 3.839, 5.686], [-4.077, 0.016, 5.941], [-0.707, 5.009, 5.969], [-5.995, 0.846, 6.035], [-4.48, 3.279, 6.818], [-2.503, 2.534, 7.251], [-6.332, 2.565, 7.267], [-0.806, 1.271, 7.598], [-3.681, 0.742, 7.717], [-0.748, 3.832, 7.718], [-5.965, 1.264, 9.092], [-3.103, 3.255, 9.13], [-5.863, 3.813, 9.201], [-0.378, 0.022, 9.422], [-4.197, 5.067, 9.591], [-2.206, 0.711, 10.001], [-0.688, 3.254, 10.48], [-6.029, 2.536, 10.887], [-2.514, 2.55, 11.032], [-4.361, 1.256, 11.28], [-7.108, 0.714, 11.353], [-4.247, 3.796, 11.366], [-2.18, 1.285, 12.763], [-6.57, 3.273, 12.778], [-2.079, 3.812, 12.855], [-3.887, -0.006, 13.083], [-0.399, 5.066, 13.188], [-5.705, 0.694, 13.72], [-4.207, 3.25, 14.218], [-2.237, 2.505, 14.547], [-6.094, 2.51, 14.614], [-0.542, 1.286, 14.82], [-3.19, 0.665, 14.953], [-0.477, 3.749, 14.966], [-5.389, 3.641, 17.294], [-3.11, 5.124, 16.807], [-7.876, 6.358, 16.981], [-5.379, 6.242, 17.349], [-2.985, 2.638, 17.33], [-7.995, 3.821, 17.008], [-6.746, 5.107, 19.122], [-4.328, 7.192, 19.314], [-9.117, 3.675, 19.221], [-4.16, 4.691, 19.133], [-9.214, 6.189, 19.096], [-6.863, 2.561, 19.071], [-5.498, 3.642, 21.22], [-3.062, 5.337, 21.22], [-7.934, 7.032, 21.22], [-5.498, 6.184, 21.22], [-3.062, 2.795, 21.22], [-7.934, 4.489, 21.22], [-6.716, 5.337, 23.275], [-4.28, 7.032, 23.275], [-9.152, 3.642, 23.275], [-4.28, 4.489, 23.275], [-9.152, 6.184, 23.275], [-6.716, 2.795, 23.275]]}, "structure_relaxed_by_DFT": {"cell_angstrom": [[0.0, 5.084, 0.0], [-7.308, 0.0, 0.0], [0.0, 0.0, 28.775]], "elements": ["O", "O", "O", "Zr", "Zr", "O", "O", "Zr", "Zr", "O", "O", "O", "O", "O", "O", "Zr", "Zr", "O", "O", "Zr", "Zr", "O", "O", "O", "O", "O", "O", "Zr", "Zr", "O", "O", "Zr", "Zr", "O", "O", "O", "Zn", "Zn", "Zn", "Cu", "Cu", "Cu", "Zn", "Zn", "Zn", "Cu", "Cu", "Cu", "Zn", "Zn", "Zn", "Cu", "Cu", "Cu", "Zn", "Zn", "Zn", "Cu", "Cu", "Cu"], "positions_angstrom": [[-2.486, 1.207, 5.5], [-6.895, 3.432, 5.522], [-2.376, 3.839, 5.686], [-4.077, 0.016, 5.941], [-0.707, 5.009, 5.969], [-5.995, 0.846, 6.035], [-4.48, 3.279, 6.818], [-2.503, 2.534, 7.251], [-6.332, 2.565, 7.267], [-0.806, 1.271, 7.598], [-3.681, 0.742, 7.717], [-0.748, 3.832, 7.718], [-5.965, 1.264, 9.092], [-3.103, 3.255, 9.13], [-5.863, 3.813, 9.201], [-0.378, 0.022, 9.422], [-4.197, 5.067, 9.591], [-2.206, 0.711, 10.001], [-0.687, 3.242, 10.454], [-6.032, 2.536, 10.891], [-2.512, 2.555, 11.04], [-4.358, 1.264, 11.27], [-7.099, 0.704, 11.341], [-4.244, 3.802, 11.353], [-2.157, 1.286, 12.74], [-6.564, 3.27, 12.768], [-2.058, 3.812, 12.826], [-3.875, -0.006, 13.085], [-0.394, 5.07, 13.196], [-5.701, 0.686, 13.717], [-4.189, 3.229, 14.159], [-2.228, 2.513, 14.527], [-6.076, 2.506, 14.601], [-0.532, 1.288, 14.826], [-3.164, 0.637, 14.917], [-0.473, 3.754, 14.957], [-5.395, 3.666, 17.271], [-3.136, 5.159, 16.812], [-7.932, 6.384, 16.984], [-5.412, 6.259, 17.33], [-3.026, 2.653, 17.292], [-8.015, 3.852, 16.964], [-6.788, 5.111, 19.064], [-4.364, 7.231, 19.28], [-9.149, 3.713, 19.17], [-4.196, 4.722, 19.117], [-9.262, 6.232, 19.087], [-6.904, 2.565, 19.023], [-5.512, 3.644, 21.173], [-3.076, 5.339, 21.173], [-7.948, 7.033, 21.173], [-5.512, 6.186, 21.173], [-3.076, 2.796, 21.173], [-7.948, 4.491, 21.173], [-6.73, 5.339, 23.228], [-4.294, 7.033, 23.228], [-9.166, 3.644, 23.228], [-4.294, 4.491, 23.228], [-9.166, 6.186, 23.228], [-6.73, 2.796, 23.228]]}, "run_times": ["search of a film's placings with PET-MAD (60 atoms): 58 s on 16 vCPUs (AMD EPYC).", "r²SCAN+rVV10 relaxation of a slab, 5 runs (24 to 60 atoms): 43 to 286 s each on 16 vCPUs (AMD EPYC, Intel Xeon).", "r²SCAN+rVV10 levels of a slab (60 atoms): 39 s on 16 vCPUs (AMD EPYC)."]}